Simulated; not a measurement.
{"formula": "KAgPuSeS2", "space_group": "P2_1/m", "property": "relaxed structure and formation energy", "method": {"name": "r²SCAN+rVV10", "program": "dft", "known_error": "On compounds of Pa to Cm in our tests, with or without rVV10, it missed over 50 measured formation enthalpies by 0.07 to 0.08 eV per atom and 147 volumes by 2.2% on average."}, "notes": ["The values with spin–orbit coupling rest on a further run, with no atom moved and the spins started along c. All the others leave it out. With Pa to Cm we haven't tested the coupling's effect on the formation energy against measurement, and it can differ much between functionals and between programs.", "The hull is built from a list of measured and predicted phases of these elements, in the same method. Most of those were relaxed by a learned potential and then loosely by DFT, which in a few left the potential's cell as it was.", "In our tests the cohesive energies of 22 transition metals missed by 0.4 eV per atom on average, and a compound carries its elements' errors in proportion.", "In our tests the cohesive energies of Th to Cm missed by up to 1 eV per atom.", "The density takes Pu's mass number as 244.", "The states at the Fermi level are averaged over about 0.1 eV.", "A label such as S1 counts that element's sites, in the structure's order.", "Our list of phases has no other structure of this formula, so none was compared.", "A partly filled 5f shell has several states in r²SCAN, and a calculation can end in one that is up to 0.1 eV per atom above the lowest, with another gap and another ranking of the magnetic orders.", "The moments on plutonium are the spins alone, without the orbital moment, which opposes the spin and is usually as large or larger. The real moments on plutonium, and their order, may be quite different, or they may vanish. With five 5f electrons plutonium's real moment is about 1 μB at most, and with six it is zero, so a larger spin here doesn't mean a larger real moment.", "Plutonium has no stable isotope, so this crystal is radioactive.", "r²SCAN puts the filled 5f levels of plutonium too high and the empty ones too low, which can close a gap, and then makes its magnetic order unreliable.", "r²SCAN+rVV10 can give a metal moments that are too large, or that the real one lacks, and can choose the wrong order."], "caution": "Some of these results are doubtful; see the notes after them.", "structure": {"cell": {"a": 8.356, "b": 4.11, "c": 9.402, "beta": 105.24}, "sites": [["K", "2e", 0.2028, 0.25, 0.239], ["Ag", "2e", 0.0787, 0.25, 0.5946], ["Pu", "2e", 0.6759, 0.25, 0.1526], ["Se", "2e", 0.7421, 0.25, 0.4613], ["S", "2e", 0.1209, 0.25, 0.8705], ["S", "2e", 0.5449, 0.25, 0.855]], "relaxed_in": "r²SCAN+rVV10", "before_relaxation": {"source": "a calculated one from the Open Quantum Materials Database", "space_group": "P2_1/m", "cell": {"a": 8.257, "b": 4.086, "c": 9.928, "beta": 107.37}, "sites": [["K", "2e", 0.2318, 0.25, 0.2608], ["Ag", "2e", 0.0731, 0.25, 0.6005], ["Pu", "2e", 0.6817, 0.25, 0.1472], ["Se", "2e", 0.7344, 0.25, 0.4433], ["S", "2e", 0.1066, 0.25, 0.8618], ["S", "2e", 0.5426, 0.25, 0.8654]]}}, "values": {"formation_energy_eV_per_atom": -1.352, "energy_above_hull_meV_per_atom": 13, "cohesive_energy_eV_per_atom": 4.13, "band_gap_eV": 0.0, "states_at_fermi_level_per_eV_per_atom": 0.37, "unenhanced_sommerfeld_coefficient_mJ_per_K2_per_mol_of_atoms": 0.86, "density_g_per_cm3": 5.69, "volume_Å3_per_atom": 25.96, "magnetic_order": "ferromagnetic", "kind_of_order_is_decided_in_this_method": false, "net_moment_μB_per_formula_unit": 4.05, "formation_energy_with_spin_orbit_eV_per_atom": -1.363, "band_gap_with_spin_orbit_eV": 0.0, "states_at_fermi_level_with_spin_orbit_per_eV_per_atom": 0.35, "dimensions_of_bonding": 3, "is_polar": false, "nearest_neighbours_Å": {"Ag–S": 2.52, "Ag–Se": 2.67, "Pu–S": 2.71, "K–S": 3.23}, "neighbours": {"K": "5 S (2 at 3.23, 2 at 3.34 and 1 at 3.35 Å) and 2 Se at 3.42 Å", "Ag": "1 S at 2.52 Å, 3 Se (2 at 2.67 and 1 at 2.76 Å), 2 Ag at 2.81 Å and 2 Pu at 3.39 Å [AgSSe₃ tetrahedron, angles 100 to 118°]", "Pu": "5 S (2 at 2.71, 1 at 2.72 and 2 at 2.75 Å), 1 Se at 2.81 Å and 2 Ag at 3.39 Å [PuS₅Se octahedron, angles 82 to 99°]", "Se": "3 Ag (2 at 2.67 and 1 at 2.76 Å), 1 Pu at 2.81 Å and 2 K at 3.42 Å", "S1": "1 Ag at 2.52 Å, 2 Pu at 2.71 Å and 3 K (2 at 3.34 and 1 at 3.35 Å)", "S2": "3 Pu (1 at 2.72 and 2 at 2.75 Å) and 2 K at 3.23 Å"}, "shortest_distances_of_other_pairs_Å": {"K–Ag": 3.75}, "lowest_mixture_of_other_formulas": [{"formula": "KAgPuS3", "space_group": "Cmcm", "share_of_atoms": 0.433, "formation_energy_eV_per_atom": -1.4, "structure_is_by_analogy": true}, {"formula": "K2Ag2PuSe4", "space_group": "C2/m", "share_of_atoms": 0.35, "formation_energy_eV_per_atom": -1.16, "structure_is_from": "Alexandria"}, {"formula": "KPu2S6", "space_group": "Immm", "share_of_atoms": 0.1, "formation_energy_eV_per_atom": -1.563, "structure_is_by_analogy": true}, {"formula": "Pu2S3", "space_group": "Pnma", "share_of_atoms": 0.083, "formation_energy_eV_per_atom": -2.157, "structure_is_by_analogy": true}, {"formula": "KAg3Se2", "space_group": "C2/m", "share_of_atoms": 0.033, "formation_energy_eV_per_atom": -0.496, "structure_is_from": "the Materials Project"}], "energy_above_that_mixture_meV_per_atom": 13}, "notes_on_the_results": {"notes": ["DFT reaches this structure both by itself and after a learned potential has taken the relaxation's first steps. No distortion of lower symmetry was looked for, except any that an order of spins or orbitals brings, so the crystal may be unstable against one.", "Through its 3 Se and 1 S, Ag shares edges with 2 Ag and 2 Pu, and corners with 2 Ag (Ag–Se–Ag 100°) and 1 Pu. Through its 1 Se and 5 S, Pu shares edges with 2 Ag and 4 Pu, and a corner with 1 Ag. That count leaves out K.", "The formation energy is relative to bcc K, fcc Ag, distorted δ-Pu (not its usual form, antiferromagnetic in r²SCAN+rVV10, unlike the real metal), trigonal Se and orthorhombic S₈.", "The magnetic order is undecided, since the lowest states are too close to rank with confidence."]}, "run_times": {"relaxation_and_ground_state": ["The learned potential PET-OMat, first guess at the structure, which DFT may not use (12 atoms): 7 s on 4 vCPUs (Intel Xeon).", "r²SCAN+rVV10 single point, 2 runs (12 atoms, 36 k-points, spin-polarised): 77 s each on 4 vCPUs (Intel Xeon).", "r²SCAN+rVV10 single point, 16 runs (spin-polarised): from 35 s (12 atoms, 160 k-points, light settings) to 9.4 min (48 atoms, 40 k-points, light settings) on 16 vCPUs, summing to 36 min.", "r²SCAN+rVV10 relaxation, 2 runs (12 atoms, spin-polarised, 8 steps): 4.5 min (48 k-points) and 4.9 min (120 k-points) on 16 vCPUs (Intel Xeon).", "r²SCAN+rVV10 single point with band energies, 3 runs (12 atoms, 288 k-points, spin-polarised): from 2.1 min (bands at 222 k-points) to 2.2 min (bands at 9 k-points) on 16 vCPUs (Intel Xeon), summing to 6.5 min.", "r²SCAN+rVV10 single point with density of states (12 atoms, 70 k-points, 560-point k-mesh for the density of states, spin-polarised): 56 s on 16 vCPUs (Intel Xeon).", "r²SCAN+rVV10+SOC single point with density of states (12 atoms, 70 k-points, 560-point k-mesh for the density of states): 6.7 min on 16 vCPUs (Intel Xeon).", "Together these used 16 vCPU-hours."]}}